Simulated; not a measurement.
{"formula": "UAs", "space_group": "R-3m", "property": "electric field gradients and quadrupole couplings", "method": {"name": "r²SCAN", "program": "dft", "known_error": "In our tests on 74 crystals, none a known magnet or with a U, 83 quadrupole couplings lay typically 10% from the measured ones, but small ones can be far off, and in four salts with nearly degenerate d orbitals Fe's Mössbauer splittings were mostly 1.6 to 3 times too large."}, "notes": ["The gradients are for atoms at rest. Vzz is the tensor's principal value of largest size. A coupling is the size of eQVzz/h, for the isotope's tabulated quadrupole moment Q (Stone, IAEA, INDC(NDS)-0833, 2021).", "Spin–orbit coupling is left out, which can move the gradients at and beside U. In our tests it moved some heavy elements' by next to nothing, and Bi's in Bi₂Se₃ by over half.", "The gradients are those of the magnetic state, whose order, uneven filling of the orbitals or slight distortion can give a site a gradient or an asymmetry that the structure's symmetry forbids. Where it makes a site's atoms differ, the largest is given. An NQR line leaves out the hyperfine field of that order, which would split it.", "The remaining notes are on the crystal's structure and ground state.", "A partly filled 5f shell has several states in r²SCAN, and a calculation can end in one that is up to 0.1 eV per atom above the lowest, with another gap and another ranking of the magnetic orders. In our tests, r²SCAN's volumes for metals with moments on uranium ran from 4% too small to 7% too large. An order of the 5f electrons can distort a crystal far more here than it really does: in our tests it strained a cubic one by 3.5%.", "DFT can miss strong correlation in the 5f bands of uranium, so the real states at the Fermi level may be quite different.", "r²SCAN can give a metal moments that are too large, or that the real one lacks, and can choose the wrong order."], "caution": "The crystal's structure or ground state is in some doubt; see the notes after the results.", "values": {"sites": {"U": {"Vzz_1e21_V_per_m2": null}, "As": {"Vzz_1e21_V_per_m2": -1.7, "asymmetry": 0.0, "Vzz_axis": "along c", "isotope": "75As", "quadrupole_coupling_size_MHz": 12.8, "highest_NQR_line_MHz": 6.39}}}, "structure": {"cell": {"a": 4.079, "c": 10.694}, "sites": [["U", "3a", 0, 0, 0], ["As", "3b", 0, 0, 0.5]], "relaxed_in": "r²SCAN", "starting_structure": "a measured one from the Crystallography Open Database"}, "ground_state": {"method": "r²SCAN", "program": "dft", "energy_above_hull_meV_per_atom": 0, "magnetic_order": "ferromagnetic", "kind_of_order_is_decided_in_this_method": false}, "notes_on_the_results": {"notes": ["In 10²¹ V/m², Vzz comes out as +2.5 (asymmetry 0.00) at U. That isn't given as a value, since the f shell may be partly filled, and this calculation can't be relied on for which of its orbitals are filled.", "By Löwdin's projections, As's p orbital along the axis of Vzz holds 1.24 electrons, and the two across it 1.23 each on average. These counts move charge from anions to cations, so they compare only between sites with like neighbours, and to about 0.03 electron. In our tests an imbalance of under 0.2 electron followed the gradient poorly.", "The remaining notes are on the crystal's structure and ground state.", "Its volume ends 7% larger than in the measured structure from which it began, which is beyond the usual error.", "The crystal's relaxation began in space group Fm-3m with 2 atoms in the primitive cell, and didn't keep that symmetry.", "Learned potentials relaxed some other structures of this formula and put them higher, and DFT didn't calculate them, so one may still be lower.", "The ground state's moments on uranium are the spins alone, without the orbital moments that spin–orbit coupling brings. The real moments on uranium, and their order, may be quite different, and in many such metals they vanish.", "The magnetic order is undecided, since the lowest states are too close to rank with confidence.", "Spin–orbit coupling takes the ground state's density of states at the Fermi level from 0.57 to 0.77 per eV per atom. So large a change may come from a sharp peak, and is then unreliable."]}, "run_times": {"this_property": ["r²SCAN single point with electric field gradients, 2 runs (8 atoms, spin-polarised): 77 s (1,024 k-points) and 84 s (2,000 k-points) on 16 vCPUs.", "r²SCAN single point (8 atoms, 1,024 k-points, spin-polarised): 51 s on 16 vCPUs (AMD EPYC).", "Together these used 57 vCPU-minutes."]}}